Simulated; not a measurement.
{"formula": "Ba2SiTe2Se2", "space_group": "P2_1/m", "property": "refractive index and optical absorption", "method": {"name": "r²SCAN+rVV10 by independent particles, moved to HSE06's gap, without excitons, local fields, phonons or spin–orbit coupling", "program": "dft", "known_error": "In our tests on 54 crystals with direct gaps over 1.2 eV, it missed the refractive index measured below the gap by 3% on average, while Abbe numbers were about a quarter too high, and absorption near the edge was often only half the measured."}, "notes": ["If p, d or f levels of Te form a band edge, spin–orbit coupling mixes them, which can brighten a weak or forbidden transition, though not one that parity forbids, and can shrink the spread between polarisations.", "The onsets share the error of HSE06's gap. In our tests on 150 semiconductors to which it gave 1 to 4 eV, HSE06 missed the measured gap by 0.3 eV on average, and was up to about 1 eV too narrow in ionic ones.", "The remaining notes are on the crystal's structure and ground state.", "The gap in r²SCAN+rVV10 is typically 20 to 30% too narrow, by our tests.", "With spin–orbit coupling a gap in r²SCAN+rVV10 is usually too narrow, so it needn't be nearer the real one than the gap without."], "caution": "Some of these results are doubtful; see the notes after them.", "values": {"refractive_index_at_long_wavelengths": 2.46, "electronic_permittivity": 6.05, "refractive_index_at_589_nm": 2.65, "refractive_index_at_589_nm_by_polarisation": {"along b": 2.57, "nearly perpendicular to the bc plane": 2.6, "at 3° from c": 2.76}, "birefringence_at_long_wavelengths": 0.135, "birefringence_at_589_nm": 0.192, "abbe_number": null, "onset_of_direct_absorption_at_1_per_μm_eV": 2.79, "onset_above_band_gap_eV": 0.48, "onset_of_direct_absorption_at_10_per_μm_eV": 3.15, "direct_absorption_at_589_nm_per_μm": 0, "efficiency_of_an_ideal_solar_cell_0.5_μm_thick_by_direct_absorption_percent": 7.2}, "structure": {"cell": {"a": 7.318, "b": 7.169, "c": 9.363, "beta": 108.69}, "sites": [["Ba", "2e", 0.2111, 0.25, 0.0485], ["Ba", "2e", 0.2442, 0.25, 0.5628], ["Si", "2e", 0.7959, 0.25, 0.2057], ["Te", "2e", 0.6019, 0.25, 0.3835], ["Te", "2e", 0.6282, 0.25, 0.9261], ["Se", "4f", 0.0037, 0.4998, 0.7393]], "relaxed_in": "r²SCAN+rVV10", "starting_structure": "a calculated one from the Open Quantum Materials Database"}, "ground_state": {"method": "r²SCAN+rVV10", "program": "dft", "energy_above_hull_meV_per_atom": 0, "magnetic_order": "none"}, "notes_on_the_results": {"notes": ["Every transition is moved up by 0.43 eV, which makes the least direct gap 2.33 eV, as in HSE06. The band gap in HSE06 is 2.30 eV, and without phonons nothing is absorbed between the two.", "The transition across r²SCAN+rVV10's least direct gap, at Γ, is weak: its Kane energy 2|p|²/m is 0.18 eV, as a mean over polarisations. The first transition at that point whose mean Kane energy is 1 eV or more lies 0.61 eV higher.", "Direct absorption that is under 1 per μm, but can still matter in a thick piece, begins at the least direct gap of 2.33 eV.", "Some polarisation reaches 1 per μm at 2.74 eV, and at 2.86 eV all of them do, a spread of 0.12 eV. The first polarisation lies at 40° from a and the last along b, 90° apart.", "Up to 9 eV, the mean ε₂, smoothed, has peaks of 9.3 at 5.0 eV and 10 at 6.3 eV.", "The mean index rises by 0.1813 from 656 to 486 nm, for an Abbe number of 9.1, which doesn't count, since the crystal absorbs at or near those wavelengths.", "Sunlight (AM1.5G) offers 8.9 mA/cm² above the band gap of 2.30 eV, of which a film 500 nm thick on a mirror, with no reflection at its front, absorbs 4.0. With only the radiative loss of a perfect absorber with that gap, a film's efficiency would be 7.2%.", "Spin–orbit coupling, which is left out, narrows the least direct gap by 0.15 eV, and may move the onsets by as much."]}, "run_times": {"this_property": ["HSE06 single point with band energies (14 atoms, 24 k-points, bands at 4 k-points): 44 s on 16 vCPUs (AMD EPYC).", "r²SCAN+rVV10 single point with independent-particle optics, 2 runs (14 atoms, 36 k-points): 42 s (1 k-point for the optics, 48 empty bands) and 13 min (100 empty bands) on 4 vCPUs (AMD EPYC).", "Together these used 68 vCPU-minutes."]}}